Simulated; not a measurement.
{"formula": "MgRh2Sb", "space_group": "P4/mmm", "property": "orbital make-up of the electronic states", "method": {"name": "r²SCAN, with Löwdin's projections of the states", "program": "our DFT code", "known_error": "In our tests on 61 crystals, our DFT code and VASP agreed within 0.05 eV on a centre and 1 point on a share nine times in ten, but another choice of orbitals often changes a share by 10 to 60% of itself, and typically moves a centre by 0.1 eV, or by 0.3 for an early metal's d and 0.7 for a metal's p."}, "notes": ["Our DFT code projects the states on free atoms' orbitals, made orthogonal by Löwdin's method, and our own script averages over energy, so counts and shares are approximate.", "A shell's centre is the mean energy of the middle 80% of its filled states, over all its element's atoms, and its marks are the means around their 10% and 90% points. Its count includes its share of the bonds, so a formally empty shell has one too.", "Energies are from the Fermi level, and states are counted down to −12 eV, or −17 for Sb 5s and Sb 5p. A shell may have gaps between its marks, so its centre is a mean and needn't be a level. Weight in a distant band can pull a mark far out, and the centre too.", "Densities of states are of both spins, and are converged to about 5%, except beside narrow peaks and in dips. Those at the Fermi level are averaged over about 0.1 eV, so beside a steep edge they take in its tail.", "The rest of the states lies in shells that aren't named, such as most elements' outer s, or in no orbital, as between the atoms. Most metals' empty p shells aren't projected on, so their neighbours' counts and shares take in part of that weight.", "These states are calculated without spin–orbit coupling, which would split Sb 5p."], "caution": "The crystal's structure or ground state is in some doubt; see the notes after the results.", "values": {"filled_shells": {"Rh 4d": {"electrons_per_atom": 8.6, "centre_eV": -2.73, "lower_mark_eV": -5.0, "upper_mark_eV": -1.3}, "Sb 5s": {"electrons_per_atom": 1.6, "centre_eV": -10.9, "lower_mark_eV": -12.1, "upper_mark_eV": -5.1}, "Sb 5p": {"electrons_per_atom": 3.4, "centre_eV": -5.03, "lower_mark_eV": -6.8, "upper_mark_eV": -1.8}}, "states_at_the_fermi_level_per_eV_per_atom": 0.3, "mean_states_per_eV_per_atom_in_ranges_from_the_fermi_level": {"−1.5 to 0 eV": 0.52, "−0.3 to 0 eV": 0.31, "0 to 0.3 eV": 0.39, "0 to 1.5 eV": 0.44}, "shares_at_the_fermi_level_percent": {"Rh 4d": 55, "Sb 5p": 20, "Sb 5s": 6, "the rest": 19}, "states_at_the_fermi_level_per_eV_per_atom_of_its_element": {"Rh 4d": 0.34, "Sb 5s": 0.069, "Sb 5p": 0.24}}, "structure": {"cell": {"a": 4.222, "c": 3.536}, "sites": [["Mg", "1a", 0, 0, 0], ["Rh", "2e", 0, 0.5, 0.5], ["Sb", "1c", 0.5, 0.5, 0]], "relaxed_in": "r²SCAN", "starting_structure": "a calculated one from the Open Quantum Materials Database"}, "ground_state": {"method": "r²SCAN", "program": "our DFT code", "energy_above_hull_meV_per_atom": 55, "magnetic_order": "none"}, "notes_on_the_results": {"notes": ["Within 1.5 eV of the Fermi level the density of states, per eV and atom and averaged over about 0.1 eV, is highest (1.22) at the lower end of that range. Within 1.5 eV of the Fermi level it is lowest (0.23) at −0.80 eV.", "The remaining notes are on the crystal's structure and ground state.", "Another structure of this formula, one from Alexandria in space group I4/mmm, lies 10 meV per atom below the crystal."]}, "run_times": {"this_property": ["Our DFT code, r²SCAN single point with density of states (4 atoms, 810 k-points, 4,864-point k-mesh for the density of states): 32 s on 4 vCPUs (Intel Xeon)."]}}